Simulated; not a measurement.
{"formula": "AuIn3Sn2S8", "space_group": "R3m", "property": "Mössbauer parameters", "of": {"nucleus": "197Au"}, "method": {"name": "r²SCAN", "program": "dft", "known_error": "Those of linear gold(I) were 11 to 38% too small, and those of square-planar gold(III) up to 1.9 mm/s off, most of all where the measured one is near zero."}, "notes": ["Spin–orbit coupling is left out, which can move the gradients at and beside Au, In and Sn. In our tests it moved some heavy elements' by next to nothing, and Bi's in Bi₂Se₃ by over half.", "The line was fitted to shifts from −1.47 to +2.45 mm/s, so one outside that range may be further off."], "caution": "The crystal's structure or ground state is in some doubt; see the notes after the results.", "structure": {"cell": {"a": 7.955, "c": 18.113}, "sites": [["Au", "3a", 0, 0, 0], ["In", "9b", 0.1644, 0.8356, 0.2125], ["Sn", "3a", 0, 0, 0.372], ["Sn", "3a", 0, 0, 0.7736], ["S", "3a", 0, 0, 0.1369], ["S", "3a", 0, 0, 0.6264], ["S", "9b", 0.1431, 0.8569, 0.4613], ["S", "9b", 0.1765, 0.8235, 0.9581]], "relaxed_in": "r²SCAN", "starting_structure": "a calculated one from the Alexandria database"}, "values": {"sites": {"Au": {"isomer_shift_mm_per_s": null, "quadrupole_splitting_mm_per_s": -0.54, "Vzz_1e21_V_per_m2": -5.09, "asymmetry": 0, "Vzz_axis": "along c (towards a neighbouring S)"}}}, "ground_state": {"method": "r²SCAN", "program": "dft", "energy_above_hull_meV_per_atom": 85, "magnetic_order": "none"}, "notes_on_the_results": {"notes": ["The parameters are for atoms at rest. Velocities are for the γ ray of 77.3 keV. The splitting has the sign of eQVzz, for the ground level's tabulated quadrupole moment Q of +547 mb (Stone, IAEA, INDC(NDS)-0833, 2021).", "At Au the isomer shift comes out as −3.10 mm/s.", "By Löwdin's projections in the DFT code, Au's d orbitals hold 9.76 electrons, and dxy + dx²−y² − (dxz + dyz)/2 − dz² is +0.02, with z along the axis of Vzz. These counts move charge from anions to cations, so they compare only between sites with like neighbours, and to about 0.03 electron. A positive imbalance makes Vzz more positive, but uneven p orbitals, which aren't counted, often outweigh it.", "The isomer shift is against a source in Pt, from the density at the nucleus by a straight line that is fitted to the measured shifts of 12 sites. It misses those by nearly a fifth of their range, so the shift isn't given as a value.", "The remaining notes are on the crystal's structure and ground state.", "The ground state's bands, in r²SCAN, touch or overlap only slightly, and that functional can close a real gap."]}, "run_times": {"this_property": ["r²SCAN single point with electric field gradients (14 atoms, 676 k-points): 53 s on 4 vCPUs (Intel Xeon).", "r²SCAN single point with electric field gradients on a coarser k-mesh as a check (14 atoms, 7×7×7 k-mesh): 47 s on 4 vCPUs (Intel Xeon).", "r²SCAN single point (14 atoms, 7×7×7 k-mesh): 14 s on 16 vCPUs (AMD EPYC).", "Together these used 10 vCPU-minutes."]}}